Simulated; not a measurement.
{"formula": "SrCaTeSe", "space_group": "R3m", "property": "point defect", "of": {"defect": "N on Se's site"}, "method": {"name": "HSE06 supercell at one k-point, with the atoms held where r²SCAN+rVV10 left them after a search in PBEsol, and corrected for its size", "program": "VASP 6.6.1, with our DFT code for the band gap and the permittivities, and pydefect 0.10.1 for the correction", "known_error": "Only two deep acceptors' levels were checked, which were 0.06 and 0.13 eV deeper than measured; it binds localised holes less deeply than our study in r²SCAN, by up to 2 eV in the widest gaps."}, "notes": ["Charges from +3 to −1 were calculated, in a supercell of 48 atoms whose images lie 11.8 Å apart. There, at one mean-value k-point, away from Γ, VASP relaxed 16 defect structures with PBEsol, and then, with r²SCAN+rVV10, the best at each charge that the defect held. A relaxation stops, often at its first step in the second functional, once it is predicted to gain under 4 meV more in the first or 8 meV in the second, and that gain is counted. One that runs out of steps may have up to 50 meV left. The size correction (after Kumagai and Oba) uses a static permittivity of 10.8 to 10.9 by axis.", "The remaining notes are on the crystal's structure and ground state.", "The gap in r²SCAN+rVV10 is typically 20 to 30% too narrow, by our tests.", "With spin–orbit coupling a gap in r²SCAN+rVV10 is usually too narrow, so it needn't be nearer the real one than the gap without."], "caution": "Some of these results are doubtful; see the notes after them.", "structure": {"cell": {"a": 4.442, "c": 21.86}, "sites": [["Sr", "3a", 0, 0, 0], ["Ca", "3a", 0, 0, 0.4895], ["Te", "3a", 0, 0, 0.2401], ["Se", "3a", 0, 0, 0.7486]], "relaxed_in": "r²SCAN+rVV10", "starting_structure": "a calculated one from the Alexandria database"}, "values": {"host_band_gap_eV": 2.41, "stable_charges": [1, 0, -1], "further_charges_may_be_stable": true, "transition_levels": [{"charges": "+1/0", "above_valence_band_eV": 0.02, "below_conduction_band_eV": 2.4}, {"charges": "0/-1", "above_valence_band_eV": 0.64, "below_conduction_band_eV": 1.77}]}, "ground_state": {"method": "r²SCAN+rVV10", "program": "our DFT code", "energy_above_hull_meV_per_atom": 42, "magnetic_order": "none"}, "notes_on_the_results": {"notes": ["VASP then ran HSE06 on three of the defect's structures and on the perfect cell, with the atoms held. Those are the states that were stable in r²SCAN or might become so, and the hybrid hasn't tested any other charge. The valence-band top is the perfect cell's highest level, moved by r²SCAN's step from its k-point to the true top, and the gap of 2.4 eV is HSE06's by our DFT code. These values leave out spin–orbit coupling, which narrows the ground state's gap by 0.24 eV.", "As the Fermi level rises through the gap, the defect's charge goes from +1 to 0, then −1. (+1/0) lies 0.02 eV above the valence-band top and 2.40 eV below the conduction-band bottom. (0/−1) lies 0.64 eV above the valence-band top and 1.77 eV below the conduction-band bottom.", "Counting from the valence-band top, the study from r²SCAN+rVV10's energies, in the same gap, has (0/−1) at 0.70 eV. That study's energy at a charge of 0 isn't plain r²SCAN's, whose self-interaction tends to spread a carrier. The trapped hole's energy is taken from its orbital, as calculated in the same structure without that carrier.", "At a charge of −1, it has 3 Ca at 2.52 Å and 3 Sr at 2.89 Å, where Se had 3 Ca at 3.04 Å and 3 Sr at 3.13 Å. At a charge of 0, with one unpaired electron and 93% of the atoms' spin on one N, it has 3 Ca at 2.67 to 2.76 Å and 3 Sr at 3.01 to 3.05 Å, where Se had 3 Ca at 3.04 Å and 3 Sr at 3.13 Å. At a charge of +1, it has 1 Se at 1.93 Å, 1 Ca at 2.26 Å and 1 Sr at 2.44 Å, where Se had 3 Ca at 3.04 Å and 3 Sr at 3.13 Å (of which 2 Sr are now 3.71 to 5.90 Å away and 2 Ca are now 5.06 to 5.91 Å away), and lies 3.1 Å off the site.", "With self-interaction taken out, the study in r²SCAN traps a hole 0.70 eV from the valence-band top, at a charge of 0. Methods can differ by half an eV or more on such a carrier, even on one structure.", "At a charge of +1 it has moved so far that it is really an interstitial beside a vacancy. Only the nearest neighbours are listed, so longer bonds may be left out.", "No starting structure put a second hole into the first one's distortion, so a state with two may lie lower than any here, which would deepen its level or add one.", "The level (+1/0) lies so near the valence-band top that the charge +1 may not be stable. HSE06 often makes so wide a gap too narrow, by a few tenths of an eV or, in the widest, by over 2 eV, so levels may lie further from one edge or both than is given, and one just inside the true gap may be missed."]}, "run_times": {"this_property": ["Our DFT code, r²SCAN single point, 2 runs (4 atoms): 6 s (108 k-points) and 10 s (338 k-points) on 4 vCPUs (AMD EPYC).", "Our DFT code, r²SCAN single point with band energies, 2 runs (4 atoms, 108 k-points): 8 s (bands at 8 k-points) and 13 s (bands at 69 k-points) on 4 vCPUs (AMD EPYC).", "Our DFT code, HSE06 single point (4 atoms, 108 k-points): 14 s on 16 vCPUs (AMD EPYC).", "Our DFT code, r²SCAN single point with band energies (4 atoms, 196 k-points, bands at 4 k-points): 7 s on 4 vCPUs (AMD EPYC).", "Our DFT code, r²SCAN DFPT Γ-point phonons, permittivity and Born charges with their ground state (4 atoms, 108 k-points, further k-points of its own for the field's response): 47 s on 4 vCPUs (AMD EPYC).", "pydefect, finite-size charge corrections, 26 runs: 1 to 4 s each on 4 vCPUs (AMD EPYC), summing to 52 s.", "Its runs, timed or not, include those on the perfect crystal, and the semilocal search for the defect's structures."]}}